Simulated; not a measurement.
{"formula": "MgSiO3", "space_group": "R-3", "property": "point defect", "of": {"defect": "interstitial Si"}, "method": {"name": "DD-RSH-CAM supercell at one k-point, with the atoms held where r²SCAN left them after a search in PBEsol, and corrected for its size", "program": "VASP 6.6.1, with our DFT code for the band gap and the permittivities, and pydefect 0.10.1 for the correction"}, "notes": ["Charges from +4 to −2 were calculated, in a supercell of 80 atoms whose images lie 9.5 Å apart. There, at one mean-value k-point, away from Γ, VASP relaxed 26 defect structures with PBEsol, and then, with r²SCAN, the best at each charge that the defect held. A relaxation stops, often at its first step in the second functional, once it is predicted to gain under 4 meV more in the first or 8 meV in the second, and that gain is counted. One that runs out of steps may have up to 50 meV left. The size correction (after Kumagai and Oba) uses a static permittivity of 9.2 to 9.3 by axis.", "Each charge's spin was chosen at a k-point that splits degenerate levels, and in PBEsol unless another came close there, so a higher one may be the true one. Only its likeliest places were calculated, so a lower one may have been missed. Only the nearest neighbours are listed, so longer bonds may be left out.", "In our tests on nine oxides of Zn, Cd or main-group metals, DD-RSH-CAM's gap was always wider than the measured one, by 0.7 eV on average. So this gap may be too wide, and levels may lie nearer one edge or both than is given.", "The remaining notes are on the crystal's structure and ground state.", "The gap in r²SCAN is typically 20 to 30% too narrow, by our tests."], "caution": "Some of these results are doubtful; see the notes after them.", "values": {"host_band_gap_eV": 10.2, "stable_charges": null, "transition_levels": [{"charges": "+4/+1", "above_valence_band_eV": null, "below_conduction_band_eV": null}, {"charges": "+1/0", "above_valence_band_eV": 7.74, "below_conduction_band_eV": 2.47}, {"charges": "0/-2", "above_valence_band_eV": 8.36, "below_conduction_band_eV": 1.84}]}, "structure": {"cell": {"a": 4.731, "c": 13.562}, "sites": [["Mg", "6c", 0, 0, 0.1404], ["Si", "6c", 0, 0, 0.3422], ["O", "18f", 0.0113, 0.3807, 0.9264]], "relaxed_in": "r²SCAN", "starting_structure": "a calculated one from the Materials Project"}, "ground_state": {"method": "r²SCAN", "program": "our DFT code", "energy_above_hull_meV_per_atom": 109, "magnetic_order": "none"}, "notes_on_the_results": {"notes": ["VASP then ran DD-RSH-CAM on seven of the defect's structures and on the perfect cell, with the atoms held. Those are the states that were stable in r²SCAN or might become so, and the hybrid hasn't tested any other charge. The valence-band top is the perfect cell's highest level, moved by r²SCAN's step from its k-point to the true top, and the gap of 10.2 eV is DD-RSH-CAM's by our DFT code. DD-RSH-CAM's share of exact exchange falls from 100% at short range to 33% at long range, which is the inverse of the crystal's electronic permittivity, and is half way between at 0.3 Å.", "The study in r²SCAN has these doubts. The closed shell at a charge of +2 came out unstable beside a stable open one, from whose structure it wasn't started. So a lower form or spin of it may have been missed, and its energy and levels aren't settled. The hybrid ran only on its structures, so a level beside a charge of +2 isn't settled here either.", "As the Fermi level rises through the gap, the defect's charge seems to go from +4 to +1, then 0, then −2. (+4/+1) isn't settled, and came out 6.39 eV above the valence-band top and 3.82 eV below the conduction-band bottom. It takes more than one electron at once (negative U), and there the charge +3 lies 1.52 eV higher and +2 lies 0.40 eV higher. (+1/0) lies 7.74 eV above the valence-band top and 2.47 eV below the conduction-band bottom. (0/−2) lies 8.36 eV above the valence-band top and 1.84 eV below the conduction-band bottom. It takes more than one electron at once (negative U), and there the charge −1 lies 0.34 eV higher.", "Counting from the valence-band top, the study from r²SCAN's energies, in HSE06's gap of 8.1 eV, has (+4/+1) at 4.91 eV; (+1/0) at 6.37 eV; (0/−2) at 7.00 eV. That puts (+4/+1) 3.23 eV, (+1/0) 1.77 eV and (0/−2) 1.14 eV below HSE06's conduction-band bottom. Not all of that study's levels are settled.", "At a charge of +1, with one unpaired electron and 48% of the atoms' spin on one Si, it has 3 O at 1.77 Å and 1 Si at 2.10 Å, and one Mg atom has moved 1.4 Å away from it. At a charge of 0, it has 3 O at 1.95 Å and 1 Si at 2.08 Å. At a charge of +4, it has 6 O at 1.77 Å. At a charge of −2, it has 1 O at 1.63 Å, and one O atom has moved 1.0 Å away from it.", "At a charge of +2, DD-RSH-CAM leaves a force of 0.9 eV/Å, net of any in the perfect cell, on an atom of a localised state that misses being stable by 0.40 eV, so that state might gain up to some tenths of an eV by relaxing.", "The remaining notes are on the crystal's structure and ground state.", "The crystal lies 109 meV per atom above another structure of this formula, a measured one (COD 1548551) in space group P2_1/c."], "on_the_method": {"known_error": "This sort of defect wasn't checked systematically, but donors' levels deeper than 0.1 eV were 0.4 eV from measured ones on average, and anion vacancies' 0.2 eV."}}, "run_times": {"this_property": ["Our DFT code, r²SCAN DFPT permittivity and Born charges with their ground state (10 atoms, 100 k-points, further k-points of its own for the field's response): 3 s on 16 vCPUs (AMD EPYC).", "Our DFT code, RPA@r²SCAN dielectric matrix at one q-point with its ground state (10 atoms, 9 k-points, 786 empty bands, 150 eV screening cutoff): 12 s on 4 vCPUs (Intel Xeon).", "Our DFT code, DD-RSH-CAM single point (10 atoms, 4×4×4 k-mesh): 8 s on 16 vCPUs (AMD EPYC).", "Our DFT code, DD-RSH-CAM's screened stand-in single point with band energies (10 atoms, 4×4×4 k-mesh, bands at 1 k-point): 11 s on 16 vCPUs (AMD EPYC).", "Our DFT code, r²SCAN single point (10 atoms, 100 k-points): 5 s on 4 vCPUs (AMD EPYC).", "Our DFT code, HSE06 single point with band energies (10 atoms, 4×4×4 k-mesh, bands at 1 k-point): 11 s on 16 vCPUs (AMD EPYC).", "Our DFT code, r²SCAN single point with band energies (10 atoms, 6×6×6 k-mesh, bands at 4 k-points): 7 s on 4 vCPUs (AMD EPYC).", "Our DFT code, r²SCAN DFPT Γ-point phonons, permittivity and Born charges with their ground state (10 atoms, 100 k-points, further k-points of its own for the field's response): 11 s on 16 vCPUs (AMD EPYC).", "pydefect, finite-size charge corrections, 33 runs: 2 to 3 s each on 4 vCPUs, summing to 68 s.", "Its runs, timed or not, include those on the perfect crystal, and the semilocal search for the defect's structures."]}}